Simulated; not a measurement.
{"formula": "BaIn(BF4)F2", "space_group": "P1", "property": "Bader charges", "method": {"name": "r²SCAN, with Bader's analysis of the density", "program": "our DFT code", "known_error": "In our tests on over 100 crystals, our DFT code's and VASP's mean charges of an element differed by 0.01 e in the median, and by about 0.3 e at most, in perchlorates, where our DFT code's match a calculation with all the electrons."}, "notes": ["A Bader charge is not an oxidation state: in a salt it's usually smaller, and in an alloy it also counts how the atoms share the space.", "Our own script averages the atoms' charges, and gives any maximum of the density on a bond between two like atoms of a non-metal or metalloid to those atoms.", "The remaining notes are on the crystal's structure and ground state.", "The gap of a halide in r²SCAN is typically 25 to 35% too narrow, by our tests."], "caution": "The crystal's structure or ground state is in some doubt; see the notes after the results.", "structure": {"cell": {"a": 4.511, "b": 4.8, "c": 7.401, "alpha": 70.74, "beta": 73.52, "gamma": 90.17}, "sites": [["Ba", "1a", 0, 0, 0], ["In", "1a", 0.63, 0.7345, 0.6176], ["B", "1a", 0.2752, 0.3627, 0.2911], ["F", "1a", 0.1318, 0.5813, 0.8339], ["F", "1a", 0.2669, 0.202, 0.4864], ["F", "1a", 0.3943, 0.6591, 0.2364], ["F", "1a", 0.4608, 0.2396, 0.1544], ["F", "1a", 0.589, 1.0221, 0.8134], ["F", "1a", 0.9752, 0.361, 0.2693]], "relaxed_in": "r²SCAN", "starting_structure": "a calculated one from the Alexandria database"}, "values": {"mean_charges_e": {"Ba": 1.75, "In": 0.9, "B": 2.52, "F": -0.86}, "mean_basin_volumes_Å3": {"Ba": 24.2, "In": 29.9, "B": 1.0, "F": 14.9}}, "ground_state": {"method": "r²SCAN", "program": "our DFT code", "energy_above_hull_meV_per_atom": 52, "magnetic_order": "none"}, "notes_on_the_results": {"notes": ["The remaining notes are on the crystal's structure and ground state.", "The crystal's relaxation moved far from the starting structure."]}, "run_times": {"this_property": ["Our DFT code, r²SCAN single point with Bader charges (9 atoms, 280 k-points): 13 s on 16 vCPUs (AMD EPYC)."]}}